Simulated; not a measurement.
{"formula": "LaYPdGa", "space_group": "Amm2", "property": "relaxed structure and formation energy", "method": {"name": "r²SCAN", "program": "dft", "known_error": "On alloys and other crystals with few anions or none in our tests, it missed measured formation enthalpies by 0.05 eV per atom and volumes by 1.5% on average. Its competing phases and elements may have used any of our builds. Put on one zero, their energies agreed within 0.13 meV per atom in nine of ten, but about one magnetic run in fifty ended in another state."}, "notes": ["A learned potential took the relaxation's first steps, and DFT finished it. No distortion of lower symmetry was looked for, except any that an order of spins or orbitals brings, so the crystal may be unstable against one.", "The hull is built from a list of measured and predicted phases of these elements, in the same method. Most of those were relaxed by a learned potential and then loosely by DFT, which in a few left the potential's cell as it was.", "In our tests the cohesive energies of 22 transition metals missed by 0.4 eV per atom on average, and a compound carries its elements' errors in proportion.", "The states at the Fermi level are averaged over about 0.1 eV.", "Our list of phases has no other structure of this formula, so none was compared."], "structure": {"cell": {"a": 4.499, "b": 4.365, "c": 10.244}, "sites": [["La", "2a", 0, 0, 0], ["Y", "2b", 0.5, 0, 0.2842], ["Pd", "2a", 0, 0, 0.7224], ["Ga", "2b", 0.5, 0, 0.583]], "relaxed_in": "r²SCAN", "before_relaxation": {"source": "a calculated one from the Alexandria database", "space_group": "Amm2", "cell": {"a": 4.507, "b": 4.3, "c": 10.432}, "sites": [["La", "2a", 0, 0, 0], ["Y", "2b", 0.5, 0, 0.2839], ["Pd", "2a", 0, 0, 0.722], ["Ga", "2b", 0.5, 0, 0.5792]]}}, "values": {"formation_energy_eV_per_atom": -0.739, "energy_above_hull_meV_per_atom": 66, "cohesive_energy_eV_per_atom": 4.49, "band_gap_eV": 0.0, "states_at_fermi_level_per_eV_per_atom": 0.67, "unenhanced_sommerfeld_coefficient_mJ_per_K2_per_mol_of_atoms": 1.59, "density_g_per_cm3": 6.67, "volume_Å3_per_atom": 25.15, "magnetic_order": "none", "dimensions_of_bonding": 3, "is_polar": true, "nearest_neighbours_Å": {"Pd–Ga": 2.66, "La–Pd": 2.84, "Y–Ga": 3.0}, "neighbours": {"La": "3 Pd (1 at 2.84 and 2 at 3.15 Å), 4 Ga at 3.25 Å and 6 Y (2 at 3.68 and 4 at 3.84 Å)", "Y": "3 Ga (2 at 3.00 and 1 at 3.06 Å), 4 Pd at 3.20 Å and 6 La (2 at 3.68 and 4 at 3.84 Å)", "Pd": "2 Ga at 2.66 Å, 3 La (1 at 2.84 and 2 at 3.15 Å) and 4 Y at 3.20 Å", "Ga": "2 Pd at 2.66 Å (115° apart), 3 Y (2 at 3.00 and 1 at 3.06 Å) and 4 La at 3.25 Å"}, "lowest_mixture_of_other_formulas": [{"formula": "LaGa", "space_group": "Cmcm", "share_of_atoms": 0.5, "formation_energy_eV_per_atom": -0.69, "structure_is_from": "the Materials Project"}, {"formula": "YPd", "space_group": "Cmcm", "share_of_atoms": 0.5, "formation_energy_eV_per_atom": -0.921, "structure_is_from": "the Materials Project"}], "energy_above_that_mixture_meV_per_atom": 66}, "notes_on_the_results": {"notes": ["The formation energy is relative to double hcp La, hcp Y (ferromagnetic in r²SCAN, unlike the real metal; the moments lower that metal by about 40 meV per Y atom), fcc Pd (ferromagnetic in r²SCAN, unlike the real metal; the moments lower that metal by about 10 meV per Pd atom) and α-Ga.", "No lower state came from starting with parallel spins. The first, coarse run had moments, which died in the relaxation."]}, "run_times": {"relaxation_and_ground_state": ["The learned potential PET-MAD, first guess at the structure, which DFT may not use (4 atoms): 13 s on 4 vCPUs (AMD EPYC).", "r²SCAN single point, 4 runs (4 atoms): from 6 s (320 k-points, light settings) to 18 s (320 k-points, spin-polarised, light settings) on 4 vCPUs (AMD EPYC), summing to 46 s.", "r²SCAN relaxation, 3 runs (4 atoms, 6 steps): from 19 s (420 k-points, spin-polarised) to 25 s (2,160 k-points) on 16 vCPUs (AMD EPYC), summing to 63 s.", "r²SCAN single point with band energies (4 atoms, 480 k-points, bands at 358 k-points): 17 s on 4 vCPUs (AMD EPYC).", "Together these used 22 vCPU-minutes."]}}